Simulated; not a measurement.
{"material": "amorphous Al₅₃Si₃₄Y₁₃ oxide", "nominal_atomic_percent": {"Al": 19.85, "O": 62.55, "Si": 12.73, "Y": 4.87}, "how_its_cells_were_made": "The learned potential PET-MAD-S 1.6 cooled 6 melts of about 98 atoms (starting temperature 3700 to 4100 K) at 81 to 90 K/ps, with its pressure corrected to DFT's, to 45% of their starting temperature, and then to 300 K in a few ps. VASP, in r²SCAN+rVV10 without spin, then relaxed each glass's atoms and volume at 0 K. Springs kept the hot anions from pairing. So fast a quench leaves more disorder than a real glass has, and the composition may really crystallise or unmix.", "cell": "Number 6 of 6. One cell's values scatter about the glass's.", "atoms_in_the_cell": {"Al": 19, "O": 60, "Si": 12, "Y": 5}, "structure": {"method": "A learned potential's quench, last relaxed in r²SCAN+rVV10 by our DFT code.", "cubic_cell_side_angstrom": 10.589, "positions_angstrom": {"Al": [[9.29, 3.32, 10.54], [9.33, 4.72, 4.81], [1.96, 2.17, 10.06], [5.64, 9.51, 2.1], [10.57, 0.57, 8.72], [7.4, 6.56, 6.32], [4.57, 0.41, 10.25], [7.49, 4.59, 8.87], [5.34, 10.06, 7.34], [3.71, 3.03, 1.41], [9.97, 0.78, 1.02], [2.3, 2.91, 7.02], [1.07, 0.48, 5.69], [6.36, 4.16, 1.24], [7.81, 9.49, 6.7], [2.44, 10.36, 7.9], [6.05, 5.29, 4.49], [8.96, 10.31, 3.77], [4.13, 7.84, 0.02]], "O": [[1.48, 5.18, 2.83], [7.56, 6.32, 8.2], [9.7, 10.0, 2.19], [1.69, 0.52, 9.3], [10.46, 6.1, 4.84], [4.33, 10.04, 3.12], [2.43, 10.44, 4.64], [0.43, 1.56, 2.3], [10.47, 9.87, 4.74], [4.76, 1.37, 4.96], [0.7, 3.6, 7.19], [6.98, 0.04, 2.11], [4.78, 9.42, 0.5], [2.81, 3.1, 8.74], [0.18, 7.38, 2.42], [0.61, 1.97, 4.92], [0.75, 7.02, 7.9], [4.77, 4.11, 0.49], [10.06, 7.79, 10.36], [6.29, 5.38, 2.51], [8.85, 3.54, 6.12], [3.71, 2.99, 3.13], [1.88, 7.55, 4.35], [9.67, 10.34, 10.09], [9.59, 1.53, 7.6], [8.85, 1.5, 3.86], [1.65, 8.86, 0.99], [5.74, 6.34, 5.99], [9.04, 9.12, 8.04], [6.31, 8.56, 7.68], [9.09, 3.82, 8.72], [6.14, 1.11, 10.43], [8.39, 7.91, 6.01], [3.35, 3.55, 5.78], [4.68, 9.54, 5.76], [9.85, 3.78, 3.51], [5.8, 3.57, 4.78], [2.81, 7.75, 9.56], [1.39, 6.16, 0.44], [6.06, 4.03, 8.17], [7.78, 5.51, 4.92], [7.75, 10.19, 5.04], [2.69, 8.65, 7.19], [8.53, 1.84, 0.81], [6.07, 7.94, 2.65], [0.66, 10.15, 7.25], [5.39, 6.93, 9.62], [2.42, 1.17, 6.77], [3.25, 6.16, 7.49], [4.19, 10.5, 8.56], [4.07, 6.77, 1.37], [6.39, 2.62, 2.04], [6.79, 0.4, 7.14], [10.19, 4.39, 0.94], [3.44, 1.53, 0.44], [4.5, 6.13, 3.89], [2.11, 3.6, 0.78], [7.58, 8.38, 10.02], [7.63, 4.31, 0.03], [0.08, 2.06, 10.18]], "Si": [[1.1, 4.79, 1.27], [9.1, 8.87, 9.65], [6.98, 1.38, 1.2], [9.8, 3.11, 7.39], [6.69, 7.56, 8.94], [4.04, 10.53, 4.61], [5.18, 6.62, 2.49], [0.89, 6.47, 3.62], [4.28, 2.95, 4.63], [10.31, 2.25, 3.61], [2.29, 7.32, 8.13], [0.71, 7.58, 0.8]], "Y": [[10.55, 8.13, 6.29], [3.83, 7.31, 5.65], [4.28, 4.72, 8.95], [1.26, 9.58, 2.94], [7.26, 1.79, 5.47]]}}, "density": {"method": "The volume that VASP's r²SCAN+rVV10 gave after the learned potential's quench.", "known_error": "It was 4% from the measured density (root mean square) in 45 oxide glasses and dense films.", "g_per_cm3": 3.15}, "thermal_conductivity": {"method": "Calculated by the harmonic theory of Allen and Feldman, in r²SCAN+rVV10 without spin, by our plane-wave PAW DFT code. That relaxed the cell's atoms again at its volume, to 0.003 eV/Å, and found its force constants by perturbation theory, at 500 eV and Γ. They were interpolated to 4×4×4 wavevectors, with the long-ranged forces of the Born charges. A mode's diffusivity sums its couplings to the others by the heat flux, and we gave that sum's delta function a Gaussian's standard deviation of 1.5 meV, which is four spacings of the lower half of the modes. The modes have Bose–Einstein statistics, and the structure is frozen at every temperature. Anharmonicity, the long free paths of sound waves, any electrons' heat and a film's interfaces are left out.", "known_error": "It usually reads low, and it failed its check on films. For about 55 bulk oxide glasses at room temperature, it gave a median 0.8 of the measured value, and 0.65 to 1.1 for eight in ten. About a quarter of those were measured as diffusivities, which we multiplied by our own heat capacities. For 19 oxide and nitride films the median was 0.8 too, but that range was 0.5 to 1.6, and it predicted the changes between one laboratory's films no better than assuming none. In–Zn and In–Ga–Zn oxides read 0.45 to 0.75, and no oxide of Hf or Zr could be checked. Other temperatures are nearly unchecked, and the cold values can be much lower still, as Si₃N₄'s was at 100 K.", "at_300_k_w_per_m_k": 0.97, "along_x_y_and_z_at_300_k_w_per_m_k": [0.915, 0.897, 1.1], "by_temperature_w_per_m_k": {"100 K": 0.428, "150 K": 0.627, "200 K": 0.777, "250 K": 0.888, "300 K": 0.97, "400 K": 1.08, "500 K": 1.15, "600 K": 1.19}}, "dielectric_response": {"method": "Perturbation theory in r²SCAN+rVV10 by our DFT code, on a shifted 2×2×2 mesh, with the ions' part from the harmonic modes at Γ. One soft mode can dominate that part in a cell.", "known_error": "These weren't themselves checked against measurements. In 356 oxide cells both constants were a median 2% above those of a method in VASP, whose static constant erred by about 25% against measured oxides. That one was 1.6 to 1.8 times too high for five of nine films with much La or Zr, and only 0.4 to 0.6 of the four highest measured constants, those of Nb₂O₅, SrTa₂O₆, LaLuO₃ and a bismuth borate.", "electronic_dielectric_constant": 2.71, "static_dielectric_constant": 7.82, "mean_born_charges_e": {"Al": 2.74, "O": -1.78, "Si": 3.11, "Y": 3.51}}, "run_times": ["r²SCAN+rVV10 relaxation, perturbation theory with a field and Allen–Feldman sums in our DFT code (96 atoms): 444 s on 16 vCPUs (Intel Xeon)."]}